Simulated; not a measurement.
{"property": "XPS core-level shifts at a defect", "host": "zinc-blende AlAs", "formula": "AlAs", "space_group": "F-43m", "defect": "Ti on a site of Al", "symbol": "Ti_Al(+1)", "charge": 1, "series": ["Core-level shifts of the host's atoms around a guest on a site of Al in zinc-blende AlAs"], "method": "Every value is calculated by DFT, and not measured, in the plane-wave PAW program VASP 6.6.1. The cell has 216 sites, on a lattice from r²SCAN in our DFT code, with one mean-value k-point, a cutoff of 320 eV and the PAW files Al_GW, As_GW and Ti_sv. The start is the lowest state of this charge in an earlier search of many sites, shapes and spins, in r²SCAN and HSE06. Its relaxation is in the meta-GGA r²SCAN, as a closed shell. That state's bonds, charges and core levels are used to choose at most three atoms, within 5.5 Å of the defect. On that structure, r²SCAN, the screened hybrid HSE06 and the GGA PBEsol give each one's binding energy as the difference of two total energies (ΔSCF), without and with a whole core hole. Its electron leaves the cell, the valence electrons relax, and the atoms and the other core electrons are held. The hole has no spin, and there is no spin–orbit coupling. Such an energy holds a constant of the PAW file, so only its shift is given, from a reference in the same supercell. Our own code aligns each cell with the perfect one by its far atoms' core levels, and takes out the potential of a charged defect's images, as Kumagai and Oba's point charges (Phys. Rev. B 89, 195205) in the crystal's calculated static permittivity. Bader charges are from critic2, with the smooth valence density summed in the whole density's basins, so they can differ from all-electron ones. The warm-ups start from neutral atoms' density, which in a charged cell draws a harmless warning from VASP's mixer (BRMIX).", "definitions": "A positive shift is to a higher binding energy. It's that between two peaks of one sample, with one Fermi level, in the limit of few defects. A defect that moves the Fermi level also moves all the peaks together, which isn't counted. A charged defect's own potential is counted, with no screening by free carriers or by a nearby defect of the other sign. The initial-state part is from the Kohn–Sham core level in the ground state, and the screening part is the rest, which is negative where the electrons screen the hole better than at the reference. The final state is the one that an SCF with a closed shell reached, and there are no satellites, widths or intensities. Few atoms lie beside a dilute defect, so a shift doesn't show that its peak could be seen. A small v is a vacancy.", "lab_check": "This method missed its lab check, whose mark was a mean miss of 25%. On 36 shifts of a host's atom with one or two known bonds changed, r²SCAN's mean miss was 0.63 eV, or 56% of the measured shifts' mean size (59% in HSE06 and 52% in PBEsol). Of the 34 that were measured at 0.3 eV or more, it gave 33 the right sign and 1 almost no shift, but it gave the smaller shift of Si–H in silicon the wrong sign. All are lines of O, C, Si, Ge or As, so no metal's line was checked, and none was measured at a lone defect in a bulk crystal. They are of the same bond at a surface, at an interface or in a film, where its strain, screening and charge differ. Our shift was too large in 13 of the 14 where our defect was charged (mostly O–H), and too small in 15 of the 22 where it was neutral. On 6 shifts between two forms of a guest, mostly in heavily doped or implanted samples, r²SCAN's mean miss was 2.55 eV (89%), with every sign right. Most of that miss is from two shifts in SiO₂ between forms of opposite charge, which it made about 2.5 times too large.", "known_error": "In our tests in r²SCAN, a cell about twice as large moved 35 shifts at 16 charged defects by a mean 0.02 eV (1.5% of their mean size) and at most 0.08, and 12 shifts at 6 neutral ones by a mean 0.04 eV (6%) and at most 0.15, at a deep defect in silicon. A cutoff of 600 eV with harder PAW files for the light elements moved 20 shifts by a mean 0.01 eV (0.7%). Like atoms' core levels in the perfect cells differ by up to 0.04 eV, and mostly by under 0.01, so a shift of under 0.1 eV means little. Searching 47 defects again, with three times the random moves, found a state that was over 0.1 eV lower at 5 of their 154 stable charges (3%), all in oxides.", "notes": ["Ti's own line isn't given, as this defect is the reference for Ti's other forms in this crystal.", "With one k-point, atoms that should be alike beside a deep defect in silicon can differ in their places and shifts, and the most shifted of them is the one given. This host has shown the same error.", "This PAW file for As freezes the shallow 3d shell that holds the hole, which can put its shifts off, above all beside O or F. ", "In our tests on a few gas molecules, the frozen core of this PAW file for Al put two Al 2p shifts a mean 0.15 eV (12%) off all-electron ΔSCF's in PySCF."], "lines": [{"line": "As 3d", "atom": "As2", "which": "the As whose bonds the defect changes most, or one of several such, which is on or near a site of its own, 2.5 Å from the nearest part of the defect", "neighbours_in_r²SCAN": "1 Ti at 2.47 Å and 3 Al at 2.49 to 2.50 Å", "Bader_charge_in_r²SCAN_e": -1.74, "against": "the line of As in the perfect crystal", "shift_eV": {"r²SCAN": 0.35, "HSE06": 0.39, "PBEsol": 0.31}, "agreement_between_methods": "The three methods agree on the sign. They span 0.08 eV, or 23% of their mean size.", "parts_in_r²SCAN_eV": {"initial_state": 0.46, "screening": -0.11}, "alignment_and_images_included_in_r²SCAN_eV": 0.23, "reference_sites_in_r²SCAN": [{"neighbours": "4 Al at 2.46 Å", "Bader_charge_e": -1.99}]}, {"line": "Al 2p", "atom": "Al7", "which": "of the Al at and around the defect, the one with the largest initial-state shift, which is on or near a site of its own, 4.0 Å from the nearest part of the defect", "neighbours_in_r²SCAN": "4 As at 2.45 to 2.50 Å", "Bader_charge_in_r²SCAN_e": 1.99, "against": "the line of Al in the perfect crystal", "shift_eV": {"r²SCAN": 0.35, "HSE06": 0.36, "PBEsol": 0.33}, "agreement_between_methods": "The three methods agree on the sign. They span 0.03 eV, or 9% of their mean size.", "parts_in_r²SCAN_eV": {"initial_state": 0.37, "screening": -0.02}, "alignment_and_images_included_in_r²SCAN_eV": 0.22, "reference_sites_in_r²SCAN": [{"neighbours": "4 As at 2.46 Å", "Bader_charge_e": 1.99}]}], "structure_in_r²SCAN": {"shape": "One Ti lies on a 4-fold site of Al, with 4 As at 2.47 Å.", "largest_force_eV_per_Å": 0.03, "nearest_and_most_shifted_atoms": {"columns": "atom, x, y and z (Å from the defect's middle), Bader charge (e), and initial-state shift (eV; Al 2p and As 3d) from its own site in the perfect crystal, or for one of the defect's own atoms from its reference", "rows": ["Ti1 0.000 0.000 0.000 +1.48 –", "As2 -1.435 -1.424 1.425 -1.74 +0.46", "As3 1.425 1.435 1.424 -1.74 +0.46", "As4 1.425 -1.424 -1.435 -1.74 +0.46", "As5 -1.428 1.429 -1.428 -1.74 +0.45", "Al6 2.858 -0.020 2.857 +1.99 +0.37", "Al7 0.021 -2.857 2.857 +1.99 +0.37", "Al8 2.858 -2.857 0.020 +1.99 +0.37", "Al9 -2.865 -2.856 -0.030 +1.98 +0.37", "Al10 -2.865 0.031 2.857 +1.98 +0.37", "Al11 -0.029 -2.856 -2.866 +1.98 +0.37", "Al12 2.857 2.865 -0.030 +1.98 +0.37", "Al13 -0.029 2.866 2.857 +1.98 +0.37", "Al14 2.857 0.030 -2.866 +1.98 +0.37", "Al15 -2.863 -0.020 -2.864 +1.99 +0.37", "Al16 -2.864 2.865 0.020 +1.99 +0.37"]}, "primitive_cell_Å": ["2.8394 -2.8394 0.0000", "-2.8394 0.0000 -2.8393", "2.8394 2.8394 0.0000"], "supercell_matrix": [[-3, -6, -3], [-3, 0, 3], [-3, 0, -3]], "nearest_image_Å": 17}, "run_times": ["r²SCAN relaxation in VASP, with core levels and a triplet's single point (216 atoms): 1,671 s on 16 vCPUs (Intel Xeon).", "r²SCAN relaxation of the perfect cell in VASP, with core levels (216 atoms): 472 s on 16 vCPUs (AMD EPYC).", "r²SCAN single point in VASP, and its Bader charges in critic2, 2 runs (216 atoms): 317 to 353 s each on 16 vCPUs (AMD EPYC, Intel Xeon).", "r²SCAN single points without a core hole and with each, in VASP, from a semilocal warm-up, 3 runs (216 atoms): 641 to 1,104 s each on 16 vCPUs (AMD EPYC).", "HSE06 single point without a core hole, in VASP, from a semilocal warm-up, 2 runs (216 atoms): 947 to 1,895 s each on 16 vCPUs (AMD EPYC).", "HSE06 single point with a core hole, in VASP, from a semilocal warm-up, 4 runs (216 atoms): 1,786 to 1,851 s each on 16 vCPUs (AMD EPYC).", "PBEsol single points without a core hole and with each, in VASP, from a semilocal warm-up, 3 runs (216 atoms): 235 to 611 s each on 16 vCPUs (AMD EPYC, Intel Xeon).", "PBEsol single point without a core hole, in VASP, from a semilocal warm-up (216 atoms): 310 s on 16 vCPUs (AMD EPYC)."]}